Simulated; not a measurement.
{"defect": "a vacancy of Si", "place": "2.0 Å into the Si from interface 1, the (001) interface of Si₀.₅Ge₀.₅ under Si", "stack": "Si₀.₅Ge₀.₅ on Si(001)", "series": ["the vacancy at site 140 in a stack of Si₀.₇₅Ge₀.₂₅ on Si(001), and in stacks of the same bonding, by the alloy's share of Ge"], "model": "The clean cell has 240 atoms and is 12.2 × 12.2 Å in the plane. It repeats 17 Å of Si₀.₅Ge₀.₅ and 16 Å of Si, with no vacuum. The cell is a coherent (001) superlattice of 17 Å of Si₀.₅Ge₀.₅ and 16 Å of Si, with Si's r²SCAN lattice constant in the plane (a = 5.444 Å). The Si₀.₅Ge₀.₅ is compressed by 1.9%. The alloy is quasi-random, with nearly its mean composition in each plane, and its band edges are those of a small cell that was chosen to match larger random ones'. It was built from the ideal lattices, and r²SCAN relaxed its atoms and, with the alloy ordered, its period.", "method": "Plane-wave PAW DFT in our DFT code, with waves that fade out about a cutoff of 510 eV and end at 561, the one k-point (¼, ¼, ¼) and 0.01 eV of Gaussian smearing. The meta-GGA r²SCAN and the screened hybrid HSE06 each relaxed all the atoms, at a fixed lattice. The learned potential PET-MAD, which knows no charge, relaxed 64 starts near this site and proposed 26 forms. Rough neutral single points, and then the relaxed states' orbitals, suggested which charges could be stable with the Fermi level between about -0.5 and 1.1 eV on HSE06's scale below. No charge past ±4 was tried, nor past ±2 in a cell that differs from the clean one only by an O atom or an added H. r²SCAN relaxed the likeliest forms, and some that were built by rule, with the charge +2, +1, 0, −1, −2, −3 or −4. In each charge that it held, it also relaxed any new form among the lowest two that another learned potential found from those forms and 32 or more distortions. That search had two rounds, whose starts and forms are counted together, repeats included. The second had more and other distortions, and handed up to twice as many forms to r²SCAN. HSE06 relaxed the lowest of them and further starts, with the charge +2, +1, 0, −1, −2 or −3. Each charge's lowest state was then solved again, in every functional, with a free spin and a search for lower electronic states. A charge counts only if it stays at the defect. Its periodic images are removed by this study's own solution of Komsa and Pasquarello's model, with a Gaussian charge and a fitted dipole between layers of calculated permittivity, lined up at the far atoms. As a check, HSE06 relaxed each state again in a cell of twice the area, without that search. A layer's band edges are calculated apart, in the same functional on a k-mesh, and lined up by the potential at its inner atoms. They are the bulk material's, and lack a thin layer's confinement, though a monolayer's are those of the lone sheet. A crystal's have r²SCAN's shift from spin–orbit coupling, which nothing else has, and a glass's lie in the tails of its bands. No energy has vibrations or temperature.", "known_errors": "Against 10 measured levels of dangling bonds at Si and SiC under SiO₂, HSE06 was 0.58 eV off on average (28% of the gap). That failed our check, as it did no better between like cases than predicting no change. On Si its +1/0 levels were on average 0.31 eV too low (28%), and its 0/−1 levels 0.13 eV too high (12%). On SiC those of a C adatom over a second-layer C, which may not be the measured centre, were 2.01 eV too high (62%). Against 46 measured levels of main-group defects in bulk crystals, placed in the middle of such stacks' channels, HSE06 gave a value for 43, and was 0.13 eV off on average (7% of the gap). That missed our marks, but beat predicting no change between like cases. Against 24 measured levels of transition metals placed likewise, HSE06 was 0.18 eV off on average (13% of the gap). That passed our check. Against 7 measured valence offsets of heterojunctions, HSE06 was 0.12 eV off on average (23% of their size). That missed our marks, but beat predicting no change between like cases. HSE06's isotropic hyperfine couplings were a median of 22% from 9 measured ones. That missed our marks, but beat predicting no change between like cases. This stack's HSE06 barrier for holes from Si₀.₅Ge₀.₅ into Si, as a mean over its interfaces, is 0.15 eV (42%) over one laboratory's measurement. A 4×4 k-mesh moved r²SCAN's formation energies of seven defects by up to 0.03 eV (about 1%) in a stack on Si that is 12 Å wide, and a Si vacancy's by 0.18 eV (about 5%) in one of 11 Å. The search for forms had one round unless the method says two, and it can miss a lower one, above all in a glass. After one round, a harder search put some charge over 0.1 eV lower in r²SCAN in 18 of 70 random defects, by 0.55 eV on average (19% of those formation energies) and up to 1.3. After two, a third round did so in 8 of 50 others, by 0.47 eV on average (23% of those formation energies) and up to 1.0. A state with fewer than two unpaired electrons had our DFT code's light search for lower electronic states, and its standard one lowered none of 180 such states. In 139 defects, VASP's r²SCAN levels on the same structures differed by 0.02 eV on average (0.8% of the first layer's HSE06 gap).", "notes": ["In r²SCAN charge +2 lies 0.38 eV lower, by its relaxation alone, once the defect has moved to a site nearby, which isn't counted here.", "In r²SCAN charge +1 lies 0.34 eV lower, by its relaxation alone, once the defect has moved to a site nearby, which isn't counted here.", "In r²SCAN charge 0 lies 0.20 eV lower, by its relaxation alone, once the defect has moved to a site nearby, which isn't counted here.", "In r²SCAN charge −1 lies 0.33 eV lower, by its relaxation alone, once the defect has moved to a site nearby, which isn't counted here.", "In HSE06 the conduction band of Si reaches into the gap of Si₀.₅Ge₀.₅, to 0.61 eV, so a level or a Fermi level over that lies in that band.", "At a level outside the gap of Si₀.₅Ge₀.₅, one of the two charges would in time give its carrier to those bands. It stays at the defect here, since this thin cell's gap is wider or its own atoms hold it."], "conventions": "Edges, levels and orbitals count from each functional's own valence edge of Si₀.₅Ge₀.₅, where that layer comes nearest to the defect. A formation energy has the Fermi level there, and exchanges atoms with Si. A solid element has its r²SCAN structure, a dense k-mesh, and no spin unless it's Cr, Mn, Fe, Co or Ni. Atoms keep their numbers in the clean stack. The near atoms' places count from the defect's centre, with z across the layers. Each is at its periodic image nearest that, so a bond may cross the cell's edge. An IAO charge is an atom's charge in our DFT code's intrinsic atomic orbitals. A distortion includes any shift of whole layers against each other, which so small a cell can exaggerate.", "the_site_in_the_clean_stack_in_HSE06": {"atoms": [{"atom": "Si140", "bonds_angstrom": ["Si 2.355", "Si 2.355", "Si 2.357", "Si 2.359"], "bond_angles_degrees": [108.7, 109.2, 109.3, 109.5, 109.7, 110.4], "iao_charge": 0.0}], "distances_between_its_neighbours_angstrom": [3.83, 3.84, 3.84, 3.85, 3.86, 3.87]}, "band_edges_eV": {"HSE06": {"Si₀.₅Ge₀.₅": {"valence": 0.0, "conduction": 0.73}, "Si": {"valence": -0.51, "conduction": 0.61}}, "HISS": {"Si₀.₅Ge₀.₅": {"valence": 0.0, "conduction": 0.98}, "Si": {"valence": -0.55, "conduction": 0.86}}, "TASK": {"Si₀.₅Ge₀.₅": {"valence": 0.0, "conduction": 0.72}, "Si": {"valence": -0.49, "conduction": 0.51}}, "r²SCAN": {"Si₀.₅Ge₀.₅": {"valence": 0.0, "conduction": 0.42}, "Si": {"valence": -0.48, "conduction": 0.28}}, "G₀W₀ from HSE06, in the bulk crystal, on HSE06's scale, with no like correction to the defect's levels": {"known_error": "G₀W₀'s edges aren't shown to be better than the hybrids'. It has no vertex terms or vibrations, its gap of Si is 1.41 eV, or 26% over the 1.12 measured at room temperature, and a start from r²SCAN made seven crystals' gaps 6 to 15% narrower.", "Si₀.₅Ge₀.₅": {"valence": -0.55, "conduction": 0.42}, "Si": {"valence": -1.06, "conduction": 0.35}}}, "lowest held charges as the Fermi level rises through the gap of Si₀.₅Ge₀.₅": {"HSE06": ["0", "−1", "−2"], "HISS": ["0", "−1", "−2"], "TASK": ["0", "−2"], "r²SCAN": ["0", "−1", "−2"]}, "charge_transition_levels": [{"charges": "+2/+1", "eV": {"HSE06": -0.41, "HISS": -0.34, "TASK": -0.49, "r²SCAN": -0.45}, "against Si₀.₅Ge₀.₅": {"under the valence edge": ["HSE06", "HISS", "TASK", "r²SCAN"]}, "in_HSE06": {"both_charges_can_be_the_lowest": false, "mass_weighted_distortion_angstrom_root_u": 5.0, "from the edges of Si₀.₅Ge₀.₅, eV": {"over_valence": -0.41, "under_conduction": 1.14}, "from the edges of Si, eV": {"over_valence": 0.1, "under_conduction": 1.02}, "at the fixed atoms of charge +2": {"vertical_level_eV": -0.29, "relaxation_energy_eV": 0.12}, "eV in a cell of twice the area": -0.44}}, {"charges": "+2/0", "eV": {"HSE06": -0.42, "HISS": -0.25, "TASK": -0.5, "r²SCAN": -0.44}, "against Si₀.₅Ge₀.₅": {"under the valence edge": ["HSE06", "HISS", "TASK", "r²SCAN"]}, "in_HSE06": {"both_charges_can_be_the_lowest": true, "mass_weighted_distortion_angstrom_root_u": 7.3, "from the edges of Si₀.₅Ge₀.₅, eV": {"over_valence": -0.42, "under_conduction": 1.15}, "from the edges of Si, eV": {"over_valence": 0.09, "under_conduction": 1.03}, "eV in a cell of twice the area": -0.45}}, {"charges": "+1/0", "eV": {"HSE06": -0.43, "HISS": -0.16, "TASK": -0.5, "r²SCAN": -0.44}, "against Si₀.₅Ge₀.₅": {"under the valence edge": ["HSE06", "HISS", "TASK", "r²SCAN"]}, "in_HSE06": {"both_charges_can_be_the_lowest": false, "mass_weighted_distortion_angstrom_root_u": 6.2, "from the edges of Si₀.₅Ge₀.₅, eV": {"over_valence": -0.43, "under_conduction": 1.16}, "from the edges of Si, eV": {"over_valence": 0.08, "under_conduction": 1.04}, "at the fixed atoms of charge +1": {"vertical_level_eV": -0.19, "relaxation_energy_eV": 0.24}, "eV in a cell of twice the area": -0.46}}, {"charges": "0/−1", "eV": {"HSE06": 0.27, "HISS": 0.39, "TASK": 0.17, "r²SCAN": 0.08}, "against Si₀.₅Ge₀.₅": {"in the gap": ["HSE06", "HISS", "TASK", "r²SCAN"]}, "in_HSE06": {"both_charges_can_be_the_lowest": true, "mass_weighted_distortion_angstrom_root_u": 3.8, "from the edges of Si₀.₅Ge₀.₅, eV": {"over_valence": 0.27, "under_conduction": 0.46}, "from the edges of Si, eV": {"over_valence": 0.78, "under_conduction": 0.34}, "at the fixed atoms of charge 0": {"vertical_level_eV": 0.48, "relaxation_energy_eV": 0.21}, "at the fixed atoms of charge −1": {"vertical_level_eV": 0.1, "relaxation_energy_eV": 0.17}, "eV in a cell of twice the area": 0.28}}, {"charges": "−1/−2", "eV": {"HSE06": 0.34, "HISS": 0.63, "TASK": 0.14, "r²SCAN": 0.13}, "against Si₀.₅Ge₀.₅": {"in the gap": ["HSE06", "HISS", "TASK", "r²SCAN"]}, "in_HSE06": {"both_charges_can_be_the_lowest": true, "mass_weighted_distortion_angstrom_root_u": 7.3, "note": "The two charges differ in their bonds, so the distortion and any relaxation energy include that rebonding, which may have a barrier.", "from the edges of Si₀.₅Ge₀.₅, eV": {"over_valence": 0.34, "under_conduction": 0.4}, "from the edges of Si, eV": {"over_valence": 0.85, "under_conduction": 0.28}, "at the fixed atoms of charge −1": {"vertical_level_eV": 0.74, "relaxation_energy_eV": 0.4}, "at the fixed atoms of charge −2": {"vertical_level_eV": 0.22, "relaxation_energy_eV": 0.12}, "eV in a cell of twice the area": 0.32}}], "U = E(q+1) + E(q−1) − 2E(q), in eV, by q": {"+1": {"HSE06": -0.02, "HISS": 0.17, "TASK": -0.01, "r²SCAN": 0.01}, "0": {"HSE06": 0.7, "HISS": 0.56, "TASK": 0.67, "r²SCAN": 0.52}, "−1": {"HSE06": 0.07, "HISS": 0.24, "TASK": -0.03, "r²SCAN": 0.05}}, "charge_states": [{"charge": "+2", "formation_energy_eV": {"HSE06": 4.86, "HISS": 5.18, "r²SCAN": 4.73}, "in_HSE06": {"net_spin_moment_mu_B": 0, "atoms": [{"atom": "Si130", "bonds_angstrom": {"Si112": 2.348, "Si132": 2.348, "Ge120": 2.388}, "bond_angles_degrees": [107.7, 108.8, 109.3], "iao_charge": 0.03, "iao_charge_in_the_clean_stack": 0.02}, {"atom": "Si145", "bonds_angstrom": {"Si160": 2.352, "Si135": 2.354, "Si155": 2.359}, "bond_angles_degrees": [109.8, 110.0, 110.1], "iao_charge": 0.03, "iao_charge_in_the_clean_stack": 0.0}, {"atom": "Si150", "bonds_angstrom": {"Si152": 2.349, "Si156": 2.349, "Si133": 2.35}, "bond_angles_degrees": [110.2, 110.3, 110.8], "iao_charge": 0.03, "iao_charge_in_the_clean_stack": 0.0}, {"atom": "Si125", "bonds_angstrom": {"Si115": 2.34, "Si131": 2.341, "Ge116": 2.376}, "bond_angles_degrees": [110.1, 110.8, 110.9], "iao_charge": 0.06, "iao_charge_in_the_clean_stack": 0.02}], "distances_across_the_defect_angstrom": {"Si130–Si145": 3.76, "Si130–Si150": 3.78, "Si145–Si150": 3.82, "Si145–Si125": 3.83, "Si130–Si125": 3.85, "Si150–Si125": 3.88}, "largest_move_of_a_host_atom_angstrom": {"within 5 Å": 0.06, "beyond": 0.03}, "localised_orbitals": [{"eV": -0.22, "spin": "both", "filling": 0.0, "share_on_the_near_atoms": 0.61, "largest_shares": {"Si125": 0.16, "Si150": 0.1, "Si130": 0.09, "Si145": 0.08}}, {"eV": -0.14, "spin": "both", "filling": 0.0, "share_on_the_near_atoms": 0.61, "largest_shares": {"Si145": 0.2, "Si125": 0.11, "Si130": 0.06, "Si150": 0.05}}, {"eV": -0.13, "spin": "both", "filling": 0.0, "share_on_the_near_atoms": 0.6, "largest_shares": {"Si150": 0.16, "Si130": 0.15, "Si125": 0.06, "Si145": 0.04}}], "included_correction_for_periodic_images_eV": 0.13, "near_atoms_angstrom": {"Si130": [0.62, -1.79, -1.29], "Si145": [-1.79, -0.62, 1.35], "Si150": [1.83, 0.6, 1.38], "Si125": [-0.64, 1.84, -1.35], "Si135": [-3.6, -1.23, -0.03], "Ge116": [1.24, 2.39, -2.69], "Si155": [-2.4, 1.22, 2.7], "Si133": [3.62, 1.2, -0.02], "Ge120": [-1.21, -2.42, -2.69], "Si156": [1.18, 2.42, 2.71], "Si112": [2.42, -1.24, -2.68], "Si160": [-1.17, -2.44, 2.71], "Si132": [1.23, -3.62, 0.05], "Si131": [-1.22, 3.63, 0.05], "Si152": [2.42, -1.24, 2.71], "Si115": [-2.45, 1.22, -2.71], "Si165": [-0.61, 1.82, 4.1]}}, "change of HSE06's formation energy in a cell of twice the area, eV": 0.07}, {"charge": "+1", "formation_energy_eV": {"HSE06": 4.45, "HISS": 4.85, "r²SCAN": 4.28}, "in_HSE06": {"net_spin_moment_mu_B": 1, "atoms": [{"atom": "Si130", "bonds_angstrom": {"Si112": 2.314, "Si132": 2.32, "Ge120": 2.364}, "bond_angles_degrees": [112.6, 113.1, 114.0], "iao_charge": 0.12, "iao_charge_in_the_clean_stack": 0.02}, {"atom": "Si145", "bonds_angstrom": {"Si135": 2.371, "Si155": 2.385, "Si160": 2.469}, "bond_angles_degrees": [100.6, 101.1, 107.3], "iao_charge": -0.01, "iao_charge_in_the_clean_stack": 0.0}, {"atom": "Si150", "bonds_angstrom": {"Si133": 2.335, "Si152": 2.339, "Si156": 2.356}, "bond_angles_degrees": [109.3, 109.6, 110.1], "iao_charge": -0.06, "iao_charge_in_the_clean_stack": 0.0}, {"atom": "Si125", "bonds_angstrom": {"Si115": 2.368, "Si131": 2.381, "Ge116": 2.5}, "bond_angles_degrees": [99.3, 99.7, 106.3], "iao_charge": -0.01, "iao_charge_in_the_clean_stack": 0.02}], "distances_across_the_defect_angstrom": {"Si145–Si125": 2.98, "Si150–Si125": 3.67, "Si145–Si150": 3.67, "Si130–Si145": 3.79, "Si130–Si125": 3.81, "Si130–Si150": 3.98}, "largest_move_of_a_host_atom_angstrom": {"within 5 Å": 0.45, "beyond": 0.17}, "hirshfeld_spins": {"Si150": 0.41, "Si125": 0.06}, "hyperfine_couplings_MHz": [{"atom": "Si150", "isotope": "Si-29", "isotropic": -249.5, "principal_values": [-352.6, -198.5, -197.4]}, {"atom": "Si125", "isotope": "Si-29", "isotropic": -76.3, "principal_values": [-87.8, -71.9, -69.2]}, {"atom": "Si145", "isotope": "Si-29", "isotropic": -31.7, "principal_values": [-37.0, -30.0, -28.2]}, {"atom": "Si130", "isotope": "Si-29", "isotropic": -12.1, "principal_values": [-22.5, -7.8, -6.1]}], "localised_orbitals": [{"eV": -0.08, "spin": "down", "filling": 0.0, "share_on_the_near_atoms": 0.59, "largest_shares": {"Si130": 0.28, "Si125": 0.04}}, {"eV": -0.05, "spin": "up", "filling": 0.0, "share_on_the_near_atoms": 0.57, "largest_shares": {"Si130": 0.31, "Si150": 0.05}}, {"eV": 0.27, "spin": "up", "filling": 0.0, "share_on_the_near_atoms": 0.61, "largest_shares": {"Si145": 0.2, "Si125": 0.17, "Si160": 0.06, "Ge116": 0.06}}], "included_correction_for_periodic_images_eV": 0.03, "near_atoms_angstrom": {"Si125": [-0.76, 1.52, -1.04], "Si145": [-1.67, -0.38, 1.07], "Si150": [1.85, 0.6, 1.37], "Si130": [0.68, -1.99, -1.43], "Ge116": [1.12, 2.26, -2.51], "Si160": [-1.14, -2.28, 2.55], "Si155": [-2.4, 1.24, 2.66], "Si131": [-1.23, 3.59, 0.05], "Si135": [-3.61, -1.2, -0.03], "Si115": [-2.45, 1.22, -2.66], "Si156": [1.22, 2.43, 2.71], "Si133": [3.66, 1.2, 0.02], "Ge120": [-1.24, -2.46, -2.71], "Si152": [2.47, -1.21, 2.73], "Si112": [2.46, -1.26, -2.72], "Si132": [1.26, -3.67, 0.06], "Si165": [-0.6, 1.84, 4.07]}}, "change of HSE06's formation energy in a cell of twice the area, eV": 0.04}, {"charge": "0", "formation_energy_eV": {"HSE06": 4.02, "HISS": 4.68, "r²SCAN": 3.84}, "in_HSE06": {"net_spin_moment_mu_B": 0, "atoms": [{"atom": "Si130", "bonds_angstrom": {"Si112": 2.354, "Si132": 2.358, "Ge120": 2.532}, "bond_angles_degrees": [97.3, 98.6, 106.0], "iao_charge": -0.01, "iao_charge_in_the_clean_stack": 0.02}, {"atom": "Si145", "bonds_angstrom": {"Si135": 2.356, "Si155": 2.363, "Si160": 2.506}, "bond_angles_degrees": [99.8, 100.4, 107.5], "iao_charge": -0.01, "iao_charge_in_the_clean_stack": 0.0}, {"atom": "Si150", "bonds_angstrom": {"Si133": 2.357, "Si152": 2.36, "Si156": 2.507}, "bond_angles_degrees": [99.7, 100.4, 107.1], "iao_charge": -0.01, "iao_charge_in_the_clean_stack": 0.0}, {"atom": "Si125", "bonds_angstrom": {"Si115": 2.355, "Si131": 2.357, "Ge116": 2.523}, "bond_angles_degrees": [98.4, 99.1, 106.8], "iao_charge": -0.01, "iao_charge_in_the_clean_stack": 0.02}], "distances_across_the_defect_angstrom": {"Si130–Si150": 2.9, "Si145–Si125": 2.92, "Si130–Si145": 3.49, "Si145–Si150": 3.51, "Si150–Si125": 3.52, "Si130–Si125": 3.54}, "largest_move_of_a_host_atom_angstrom": {"within 5 Å": 0.48, "beyond": 0.17}, "localised_orbitals": [{"eV": 0.5, "spin": "both", "filling": 0.0, "share_on_the_near_atoms": 0.6, "largest_shares": {"Si145": 0.15, "Si125": 0.14, "Si160": 0.05, "Ge116": 0.05}}, {"eV": 0.53, "spin": "both", "filling": 0.0, "share_on_the_near_atoms": 0.6, "largest_shares": {"Si150": 0.15, "Si130": 0.14, "Si156": 0.06, "Ge120": 0.05}}], "included_correction_for_periodic_images_eV": 0.0, "near_atoms_angstrom": {"Si130": [0.83, -1.56, -0.98], "Si125": [-0.83, 1.56, -1.0], "Si145": [-1.72, -0.32, 1.05], "Si150": [1.73, 0.3, 1.05], "Ge116": [1.09, 2.26, -2.48], "Ge120": [-1.06, -2.3, -2.49], "Si156": [1.16, 2.25, 2.52], "Si160": [-1.15, -2.26, 2.52], "Si135": [-3.64, -1.17, -0.02], "Si155": [-2.45, 1.24, 2.66], "Si133": [3.66, 1.15, -0.01], "Si112": [2.46, -1.28, -2.65], "Si152": [2.46, -1.25, 2.67], "Si115": [-2.46, 1.27, -2.67], "Si131": [-1.28, 3.64, 0.03], "Si132": [1.29, -3.64, 0.04], "Si165": [-0.61, 1.81, 4.01]}}, "change of HSE06's formation energy in a cell of twice the area, eV": 0.01, "higher_forms_without_the_electronic_search": {"HSE06": [{"eV_higher": 0.18, "net_spin_moment_mu_B": 2}], "r²SCAN": [{"eV_higher": 0.13, "net_spin_moment_mu_B": 2}, {"eV_higher": 0.17, "net_spin_moment_mu_B": 0}, {"eV_higher": 0.21, "net_spin_moment_mu_B": 0}]}}, {"charge": "−1", "formation_energy_eV": {"HSE06": 4.29, "HISS": 5.08, "r²SCAN": 3.92}, "in_HSE06": {"net_spin_moment_mu_B": 1, "atoms": [{"atom": "Si130", "bonds_angstrom": {"Si112": 2.375, "Si132": 2.377, "Ge120": 2.547}, "bond_angles_degrees": [95.8, 97.0, 105.2], "iao_charge": 0.04, "iao_charge_in_the_clean_stack": 0.02}, {"atom": "Si145", "bonds_angstrom": {"Si135": 2.349, "Si155": 2.355, "Si160": 2.402}, "bond_angles_degrees": [103.7, 104.3, 104.4], "iao_charge": -0.13, "iao_charge_in_the_clean_stack": 0.0}, {"atom": "Si150", "bonds_angstrom": {"Si133": 2.378, "Si152": 2.379, "Si156": 2.515}, "bond_angles_degrees": [97.8, 98.6, 106.2], "iao_charge": 0.03, "iao_charge_in_the_clean_stack": 0.0}, {"atom": "Si125", "bonds_angstrom": {"Si115": 2.344, "Si131": 2.35, "Ge116": 2.439}, "bond_angles_degrees": [101.0, 101.5, 103.4], "iao_charge": -0.15, "iao_charge_in_the_clean_stack": 0.02}], "distances_across_the_defect_angstrom": {"Si130–Si150": 2.73, "Si145–Si125": 3.32, "Si130–Si145": 3.44, "Si150–Si125": 3.44, "Si145–Si150": 3.46, "Si130–Si125": 3.46}, "largest_move_of_a_host_atom_angstrom": {"within 5 Å": 0.56, "beyond": 0.22}, "hirshfeld_spins": {"Si145": 0.26, "Si125": 0.18, "Si160": 0.06, "Ge116": 0.05}, "hyperfine_couplings_MHz": [{"atom": "Si145", "isotope": "Si-29", "isotropic": -390.1, "principal_values": [-450.1, -362.0, -358.3]}, {"atom": "Si125", "isotope": "Si-29", "isotropic": -334.7, "principal_values": [-372.5, -317.7, -313.9]}, {"atom": "Si160", "isotope": "Si-29", "isotropic": -48.3, "principal_values": [-59.7, -43.7, -41.5]}, {"atom": "Si164", "isotope": "Si-29", "isotropic": -33.1, "principal_values": [-41.7, -29.2, -28.2]}], "localised_orbitals": [{"eV": -0.12, "spin": "down", "filling": 1.0, "share_on_the_near_atoms": 0.51, "largest_shares": {"Si125": 0.12, "Si145": 0.08, "Si130": 0.05, "Si150": 0.04}}, {"eV": 0.09, "spin": "up", "filling": 1.0, "share_on_the_near_atoms": 0.58, "largest_shares": {"Si145": 0.17, "Si125": 0.16, "Si160": 0.05, "Ge116": 0.05}}, {"eV": 0.78, "spin": "down", "filling": 0.0, "share_on_the_near_atoms": 0.6, "largest_shares": {"Si145": 0.2, "Si125": 0.14, "Si160": 0.05, "Ge116": 0.04}}, {"eV": 0.89, "spin": "up", "filling": 0.0, "share_on_the_near_atoms": 0.36, "largest_shares": {"Si150": 0.1, "Si130": 0.09, "Si156": 0.04, "Ge120": 0.04}}, {"eV": 0.9, "spin": "down", "filling": 0.0, "share_on_the_near_atoms": 0.41, "largest_shares": {"Si150": 0.11, "Si130": 0.11, "Si156": 0.04, "Ge120": 0.04}}], "included_correction_for_periodic_images_eV": 0.04, "near_atoms_angstrom": {"Si130": [0.82, -1.49, -0.93], "Si150": [1.67, 0.26, 0.99], "Si125": [-0.67, 1.63, -1.13], "Si145": [-1.69, -0.51, 1.2], "Ge120": [-1.06, -2.25, -2.47], "Si156": [1.14, 2.21, 2.48], "Ge116": [1.12, 2.39, -2.59], "Si160": [-1.21, -2.37, 2.64], "Si135": [-3.61, -1.18, 0.03], "Si133": [3.63, 1.15, -0.02], "Si112": [2.45, -1.24, -2.64], "Si155": [-2.46, 1.17, 2.66], "Si152": [2.43, -1.26, 2.66], "Si132": [1.27, -3.61, 0.05], "Si115": [-2.41, 1.33, -2.67], "Si131": [-1.26, 3.62, -0.03], "Si165": [-0.62, 1.78, 4.0]}}, "change of HSE06's formation energy in a cell of twice the area, eV": 0.01, "higher_forms_without_the_electronic_search": {"r²SCAN": [{"eV_higher": 0.12, "net_spin_moment_mu_B": 1}]}}, {"charge": "−2", "formation_energy_eV": {"HSE06": 4.63, "HISS": 5.71, "r²SCAN": 4.05}, "in_HSE06": {"net_spin_moment_mu_B": 0, "atoms": [{"atom": "Si130", "bonds_angstrom": {"Si150": 2.566, "Si145": 2.603, "Ge120": 2.717}, "bond_angles_degrees": [87.6, 94.5, 177.2], "iao_charge": 0.13, "iao_charge_in_the_clean_stack": 0.02}, {"atom": "Si145", "bonds_angstrom": {"Si160": 2.357, "Si135": 2.359, "Si155": 2.437, "Si130": 2.603}, "bond_angles_degrees": [101.2, 102.1, 106.9, 107.7, 108.3, 129.1], "iao_charge": -0.08, "iao_charge_in_the_clean_stack": 0.0}, {"atom": "Si150", "bonds_angstrom": {"Si133": 2.355, "Si152": 2.361, "Si156": 2.421, "Si130": 2.566}, "bond_angles_degrees": [100.9, 102.4, 106.2, 107.2, 108.7, 130.2], "iao_charge": -0.07, "iao_charge_in_the_clean_stack": 0.0}, {"atom": "Si125", "bonds_angstrom": {"Si115": 2.353, "Ge116": 2.389, "Si131": 2.423}, "bond_angles_degrees": [100.0, 101.0, 106.8], "iao_charge": -0.08, "iao_charge_in_the_clean_stack": 0.02}, {"atom": "Si112", "bonds_angstrom": {"Si122": 2.352, "Ge110": 2.389, "Si102": 2.432}, "bond_angles_degrees": [98.2, 102.4, 106.5], "iao_charge": -0.07, "iao_charge_in_the_clean_stack": 0.02}, {"atom": "Si132", "bonds_angstrom": {"Si142": 2.354, "Si149": 2.359, "Si121": 2.431}, "bond_angles_degrees": [99.8, 99.9, 108.2], "iao_charge": -0.11, "iao_charge_in_the_clean_stack": 0.0}], "distances_across_the_defect_angstrom": {"Si130–Si150": 2.57, "Si130–Si145": 2.6, "Si130–Si125": 2.64, "Si145–Si125": 3.55, "Si145–Si150": 3.58, "Si150–Si125": 3.58}, "new_bonds_angstrom": {"Si130–Si145": 2.6, "Si130–Si150": 2.57}, "broken_bonds_angstrom": {"Si112–Si130": 2.65, "Si130–Si132": 2.69}, "largest_move_of_a_host_atom_angstrom": {"within 5 Å": 1.27, "beyond": 0.27}, "localised_orbitals": [{"eV": 0.19, "spin": "both", "filling": 1.0, "share_on_the_near_atoms": 0.47, "largest_shares": {"Ge120": 0.1, "Si132": 0.09, "Si125": 0.07, "Si150": 0.06}}, {"eV": 0.24, "spin": "both", "filling": 1.0, "share_on_the_near_atoms": 0.49, "largest_shares": {"Si112": 0.12, "Si145": 0.09, "Si130": 0.05, "Si132": 0.04}}], "included_correction_for_periodic_images_eV": 0.16, "near_atoms_angstrom": {"Si130": [0.34, -0.85, -0.59], "Si125": [-0.53, 1.53, -1.35], "Si145": [-1.61, -0.77, 1.13], "Si150": [1.77, 0.39, 1.14], "Si112": [2.21, -1.12, -2.45], "Ge120": [-1.07, -2.24, -2.45], "Si132": [1.13, -3.34, 0.04], "Si155": [-2.33, 1.07, 2.56], "Si156": [1.23, 2.27, 2.57], "Si131": [-1.15, 3.48, -0.06], "Si135": [-3.62, -1.28, 0.0], "Ge116": [1.2, 2.46, -2.71], "Si115": [-2.41, 1.27, -2.73], "Si133": [3.67, 1.22, 0.01], "Si160": [-1.21, -2.49, 2.7], "Si152": [2.48, -1.24, 2.7], "Si165": [-0.58, 1.75, 3.99], "Si122": [4.23, -0.6, -1.36], "Ge110": [1.87, 0.58, -4.09], "Si142": [3.04, -3.08, 1.38], "Si149": [-0.57, -4.31, 1.36], "Si102": [2.87, -2.92, -3.94], "Si121": [1.8, -5.28, -1.27]}}, "change of HSE06's formation energy in a cell of twice the area, eV": 0.0, "higher_forms_without_the_electronic_search": {"r²SCAN": [{"eV_higher": 0.05, "net_spin_moment_mu_B": 0, "new_bonds_angstrom": {"Si125–Si130": 2.63, "Si125–Si145": 2.57, "Si125–Si150": 2.61}, "broken_bonds_angstrom": {"Si115–Si125": 2.7, "Si125–Si131": 2.7}}, {"eV_higher": 0.11, "net_spin_moment_mu_B": 0, "new_bonds_angstrom": {"Si130–Si150": 2.62}, "broken_bonds_angstrom": {"Si133–Si150": 2.66}}, {"eV_higher": 0.27, "net_spin_moment_mu_B": 2}]}}], "charges_tried_and_not_held": {"HSE06": {"−3": "an electron lay in the stack's own empty states, wholly or in part"}, "r²SCAN": {"−3": "an electron lay in the stack's own empty states, wholly or in part", "−4": "an electron lay in the stack's own empty states, wholly or in part"}}, "agreement_of_the_functionals": {"formation_energies_of_one_sign": "5 of 5"}, "run_times": ["r²SCAN relaxation in our DFT code, 62 runs (239 to 240 atoms): 43 to 3,731 s each on 16 vCPUs (AMD EPYC, AMD EPYC 9755, Intel Xeon).", "search of the defect's forms with the learned potential PET-MAD, 2 runs (239 atoms): 261 to 489 s each on 16 vCPUs (AMD EPYC, Intel Xeon).", "r²SCAN single point with a search for lower states in our DFT code, 6 runs (239 to 240 atoms): 144 to 1,665 s each on 16 vCPUs (AMD EPYC, Intel Xeon).", "r²SCAN rough single points on the proposed forms in our DFT code, 8 runs (239 atoms): 42 to 209 s each on 16 vCPUs (AMD EPYC, Intel Xeon).", "r²SCAN relaxation in our DFT code, 5 runs (239 atoms): 12 to 40 s each on one H100.", "relaxations with a learned potential, and not DFT, 10 runs (239 atoms): 6 to 15 s each on one shared H100.", "HSE06 relaxation in our DFT code, 2 runs (240 to 480 atoms): 14 to 33 s each on one H200.", "HSE06 single point with a search for lower states in our DFT code (240 atoms): 37 s on one H200.", "HSE06 relaxation in our DFT code, 10 runs (239 atoms): 207 to 1,946 s each on 32 vCPUs (AMD EPYC, AMD EPYC 9755).", "HSE06 single point with a search for lower states in our DFT code, 11 runs (239 atoms): 818 to 3,211 s each on 32 vCPUs (AMD EPYC, Intel Xeon).", "HISS single point with a search for lower states in our DFT code, 5 runs (239 atoms): 834 to 2,967 s each on 32 vCPUs (AMD EPYC, Intel Xeon).", "HISS single point with a search for lower states in our DFT code (240 atoms): 59 s on one H100.", "TASK single point with a search for lower states in our DFT code, 6 runs (239 to 240 atoms): 131 to 1,208 s each on 16 vCPUs (AMD EPYC, Intel Xeon, Intel Xeon Platinum 8488C).", "HSE06 relaxation in our DFT code, 5 runs (479 atoms): 45 to 87 s each on one H100."]}